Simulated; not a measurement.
{"formula": "NdHoH2Cl4", "space_group": "P-6m2", "property": "refractive index and optical absorption", "method": {"name": "r²SCAN+rVV10 by independent particles, moved to HSE06's gap, without excitons, local fields, phonons or spin–orbit coupling", "program": "our DFT code", "known_error": "We have no test with 4f electrons held in the core, and in our tests on 54 other crystals with direct gaps over 1.2 eV, it missed the refractive index measured below the gap by 3% on average."}, "notes": ["Local fields would lower the index and the absorption most for light polarised perpendicular to its layers. In our tests on four layered semiconductors, that index less the one within the layers was 0.2 to 0.6 too high, so a large birefringence may be half the real one, and a small one many times too small or of the wrong sign. The 4f electrons of Nd and Ho are held in the core, so every transition from or to them is missing, and the real crystal can absorb light below these onsets.", "The onsets rest on HSE06's gap, which is too narrow in such halides, and leave out excitons, which lower a real edge and so take back part of that error. In our tests on five, that gap lay from 1.5 eV under the measured edge of absorption to 0.3 above it.", "The remaining notes are on the crystal's structure and ground state.", "Nd and Ho are calculated as trivalent, with their 4f electrons held in the core, so those moments and levels are left out. Their PAW files are pslibrary's, regenerated with an added f projector that was set by agreement with VASP.", "The gap in r²SCAN+rVV10 is usually too narrow, but the 4f levels that are left out, above all Pr's and Tb's, can really lie inside a wide gap, and make the real one narrower still."], "values": {"refractive_index_at_long_wavelengths": 1.96, "electronic_permittivity": 3.84, "refractive_index_at_589_nm": 2.0, "refractive_index_at_589_nm_by_polarisation": {"across c": 2.05, "along c": 1.9}, "birefringence_at_long_wavelengths": 0.131, "birefringence_at_589_nm": 0.147, "abbe_number": 31, "onset_of_direct_absorption_at_1_per_μm_eV": 5.1, "onset_above_band_gap_eV": 0.0, "onset_of_direct_absorption_at_10_per_μm_eV": 5.54, "direct_absorption_at_589_nm_per_μm": 0, "efficiency_of_an_ideal_solar_cell_0.5_μm_thick_by_direct_absorption_percent": 0.0}, "structure": {"cell": {"a": 3.8, "c": 12.938}, "sites": [["Nd", "1a", 0, 0, 0], ["Ho", "1b", 0, 0, 0.5], ["H", "1c", "1/3", "2/3", 0], ["H", "1f", "2/3", "1/3", 0.5], ["Cl", "2h", "1/3", "2/3", 0.3679], ["Cl", "2i", "2/3", "1/3", 0.1408]], "relaxed_in": "r²SCAN+rVV10", "starting_structure": "a calculated one from the Open Quantum Materials Database"}, "ground_state": {"method": "r²SCAN+rVV10", "program": "our DFT code", "energy_above_hull_meV_per_atom": 14, "magnetic_order_without_4f_moments": "none"}, "notes_on_the_results": {"notes": ["Every transition is moved up by 0.65 eV, which makes the least direct gap 5.10 eV, as in HSE06. That is also its band gap.", "The transition across r²SCAN+rVV10's least direct gap, at Γ, is allowed: its Kane energy 2|p|²/m is 2.12 eV, as a mean over polarisations (3.2 across c and 0.00 along c). That is summed over the 2 transitions within about 0.03 eV of the lowest.", "The polarisations' onsets lie close together: their spread, from where one reaches 1 per μm to where all do, is 0.02 eV.", "Up to 12 eV, the mean ε₂, smoothed by 0.1 eV, has peaks of 3.1 at 5.7 eV, 5.1 at 7.0 eV and 7.8 at 8.9 eV."]}, "run_times": {"this_property": ["Our DFT code, HSE06 single point with band energies (8 atoms, 50 k-points, bands at 1 k-point): 22 s on 16 vCPUs (Intel Xeon).", "Our DFT code, r²SCAN+rVV10 single point with independent-particle optics (8 atoms, 192 k-points, 68 bands, k·p interpolation between the k-points): 81 s on 4 vCPUs (AMD EPYC).", "Our DFT code, r²SCAN+rVV10 single point with independent-particle optics (8 atoms, 192 k-points, 1 k-point for the optics, 27 empty bands): 27 s on 4 vCPUs (AMD EPYC).", "Together these used 13 vCPU-minutes."]}}